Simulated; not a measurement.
{"material": "amorphous Si oxynitride with 15% N", "nominal_atomic_percent": {"N": 9.76, "O": 55.28, "Si": 34.96}, "how_its_cells_were_made": "The learned potential PET-MAD-S 1.6 cooled 6 melts of about 102 atoms (starting temperature 3900 to 4500 K) at 86 to 99 K/ps, with its pressure corrected to DFT's, to 45% of their starting temperature, and then to 300 K in a few ps. VASP, in r²SCAN+rVV10 without spin, then relaxed each glass's atoms and volume at 0 K. Springs kept the hot anions from pairing. So fast a quench leaves more disorder than a real glass has, and the composition may really crystallise or unmix.", "cell": "Number 5 of 6. One cell's values scatter about the glass's.", "atoms_in_the_cell": {"N": 10, "O": 55, "Si": 35}, "structure": {"method": "A learned potential's quench, last relaxed in r²SCAN+rVV10 by our DFT code.", "cubic_cell_side_angstrom": 11.395, "positions_angstrom": {"N": [[1.18, 2.12, 3.14], [3.4, 2.59, 6.86], [10.41, 9.19, 3.38], [4.77, 7.75, 0.8], [7.65, 3.78, 4.04], [2.21, 9.2, 8.37], [9.9, 3.1, 2.23], [2.85, 9.76, 10.93], [1.1, 7.42, 10.39], [2.77, 0.58, 8.84]], "O": [[7.31, 3.16, 1.41], [4.48, 4.95, 5.64], [10.57, 1.55, 9.21], [3.3, 3.11, 9.8], [3.57, 3.81, 3.44], [2.85, 3.43, 1.1], [10.43, 10.33, 8.44], [4.75, 10.42, 1.32], [5.37, 9.58, 10.22], [9.37, 5.93, 6.07], [3.67, 8.76, 3.01], [6.26, 8.52, 3.13], [0.94, 10.86, 4.36], [10.36, 8.85, 11.23], [5.93, 8.78, 5.69], [7.88, 4.0, 6.81], [2.74, 11.33, 2.69], [6.97, 8.84, 8.18], [0.84, 2.89, 10.82], [4.62, 7.86, 7.64], [2.57, 7.73, 6.08], [0.05, 11.28, 2.0], [9.77, 11.2, 6.09], [9.46, 0.38, 3.6], [8.64, 5.86, 8.58], [10.51, 4.2, 9.28], [3.44, 10.21, 6.57], [8.3, 4.33, 10.68], [5.85, 2.8, 5.94], [5.1, 10.71, 3.94], [6.34, 5.5, 0.66], [6.26, 7.14, 10.01], [5.05, 4.28, 8.12], [11.37, 7.24, 1.51], [0.7, 11.03, 10.3], [10.29, 6.37, 3.72], [0.95, 11.35, 7.03], [5.83, 3.41, 10.56], [7.83, 9.1, 10.73], [11.31, 9.17, 6.11], [8.87, 10.26, 1.51], [0.51, 6.07, 5.78], [2.68, 1.1, 0.05], [10.02, 6.29, 10.83], [0.97, 4.46, 2.64], [4.3, 5.52, 10.42], [8.04, 1.58, 5.58], [10.81, 3.94, 4.69], [1.17, 2.86, 8.28], [9.42, 11.21, 10.64], [6.9, 6.56, 6.79], [2.59, 6.02, 4.14], [4.88, 6.25, 3.21], [0.96, 7.98, 4.04], [7.61, 10.43, 4.69]], "Si": [[10.95, 7.61, 2.97], [6.97, 4.07, 0.15], [6.16, 7.96, 7.05], [10.94, 10.53, 6.94], [2.35, 10.81, 7.65], [1.91, 8.71, 9.95], [6.64, 8.69, 9.75], [2.39, 2.67, 11.19], [3.3, 8.65, 7.16], [11.11, 7.4, 11.28], [10.54, 5.48, 5.08], [8.35, 3.33, 2.67], [6.26, 9.63, 4.35], [4.65, 3.61, 6.62], [0.22, 9.44, 4.55], [2.32, 11.33, 10.4], [9.37, 5.19, 9.85], [2.23, 3.43, 2.62], [2.66, 2.23, 8.22], [3.99, 5.22, 4.13], [0.02, 2.9, 9.4], [8.65, 0.24, 5.01], [4.02, 10.36, 2.78], [9.09, 9.81, 11.37], [4.91, 7.74, 2.56], [1.7, 6.87, 5.1], [7.38, 3.08, 5.51], [4.69, 4.13, 9.67], [11.21, 3.36, 3.17], [10.65, 0.01, 9.65], [5.38, 6.48, 11.21], [8.16, 5.55, 7.07], [10.02, 10.67, 2.57], [1.23, 0.43, 3.03], [4.43, 9.36, 0.13]]}}, "density": {"method": "The volume that VASP's r²SCAN+rVV10 gave after the learned potential's quench.", "known_error": "It was 4% from the measured density (root mean square) in 45 oxide glasses and dense films.", "g_per_cm3": 2.25}, "thermal_conductivity": {"method": "Calculated by the harmonic theory of Allen and Feldman, in r²SCAN+rVV10 without spin, by our plane-wave PAW DFT code. That relaxed the cell's atoms again at its volume, to 0.003 eV/Å, and found its force constants by perturbation theory, at 500 eV and Γ. They were interpolated to 4×4×4 wavevectors, with the long-ranged forces of the Born charges. A mode's diffusivity sums its couplings to the others by the heat flux, and we gave that sum's delta function a Gaussian's standard deviation of 1.5 meV, which is four spacings of the lower half of the modes. The modes have Bose–Einstein statistics, and the structure is frozen at every temperature. Anharmonicity, the long free paths of sound waves, any electrons' heat and a film's interfaces are left out.", "known_error": "It usually reads low, and it failed its check on films. For about 55 bulk oxide glasses at room temperature, it gave a median 0.8 of the measured value, and 0.65 to 1.1 for eight in ten. About a quarter of those were measured as diffusivities, which we multiplied by our own heat capacities. For 19 oxide and nitride films the median was 0.8 too, but that range was 0.5 to 1.6, and it predicted the changes between one laboratory's films no better than assuming none. In–Zn and In–Ga–Zn oxides read 0.45 to 0.75, and no oxide of Hf or Zr could be checked. Other temperatures are nearly unchecked, and the cold values can be much lower still, as Si₃N₄'s was at 100 K.", "at_300_k_w_per_m_k": 0.943, "along_x_y_and_z_at_300_k_w_per_m_k": [0.934, 0.862, 1.03], "by_temperature_w_per_m_k": {"100 K": 0.461, "150 K": 0.646, "200 K": 0.777, "250 K": 0.872, "300 K": 0.943, "400 K": 1.04, "500 K": 1.1, "600 K": 1.14}}, "dielectric_response": {"method": "Perturbation theory in r²SCAN+rVV10 by our DFT code, on a shifted 2×2×2 mesh, with the ions' part from the harmonic modes at Γ. One soft mode can dominate that part in a cell.", "known_error": "These weren't themselves checked against measurements. In 356 oxide cells both constants were a median 2% above those of a method in VASP, whose static constant erred by about 25% against measured oxides. That one was 1.6 to 1.8 times too high for five of nine films with much La or Zr, and only 0.4 to 0.6 of the four highest measured constants, those of Nb₂O₅, SrTa₂O₆, LaLuO₃ and a bismuth borate.", "electronic_dielectric_constant": 2.33, "static_dielectric_constant": 4.21, "mean_born_charges_e": {"N": -1.87, "O": -1.65, "Si": 3.13}}, "run_times": ["r²SCAN+rVV10 relaxation, perturbation theory with a field and Allen–Feldman sums in our DFT code (100 atoms): 402 s on 16 vCPUs (AMD EPYC)."]}